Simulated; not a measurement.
{"formula": "Mo", "space_group": "Im-3m", "property": "the elastic constants, and the bulk, shear and Young's moduli", "method": {"name": "small strains, starting from the crystal as relaxed in LAK", "program": "VASP 6.6.1", "run_in": "LAK", "as_run": ["VASP strained the relaxed crystal, in LAK."], "in_general": "The cell is strained slightly along each independent direction, its atoms are relaxed, and the elastic constants are read from the stresses, in the ground state's own method and magnetic order. The moduli are Hill's means for a dense polycrystal at 0 K. They say how a perfect crystal gives at first, and nothing of when it yields or breaks. Our DFT code, VASP or ABINIT gives the forces and stresses, and our own scripts fit the constants to them. Outside our DFT code they also relax the atoms, and they correct VASP's stress for its cutoff."}, "notes": ["VASP strained the relaxed crystal, in LAK."], "values": {"bulk_modulus_in_GPa": 249, "shear_modulus_in_GPa": 119, "Young's_modulus_in_GPa": 307}, "structure": {"cell": {"a": 3.192}, "sites": [["Mo", "2a", 0, 0, 0]], "relaxed_in": "LAK", "starting_structure": "a measured one from the Crystallography Open Database"}, "notes_on_the_results": {"notes": ["Elastic constants in GPa (atoms relaxed under strains of about 2%): C₁₁ = 459, C₁₂ = 144, C₄₄ = 98.2.", "A polycrystal, by Hill's mean: bulk modulus 249 GPa, shear modulus 119 GPa, Young's modulus 307 GPa, Poisson's ratio 0.29."]}, "run_times": {"this_calculation": ["The learned potential PET-OMat, finite-difference Hessian to precondition DFT's relaxation, 2 runs (1 atom): 1 s each on 4 vCPUs (Intel Xeon).", "VASP, LAK relaxation in a fixed cell for the elastic constants, 2 runs (1 atom, 29×29×29 k-mesh, 1 step): 2.4 to 3.2 min each on 16 vCPUs (AMD EPYC).", "Together these used 90 vCPU-minutes."]}}